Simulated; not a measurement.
{"formula": "KTcBrCl6", "space_group": "C2", "property": "magnetic ground state among collinear orders", "method": {"name": "r²SCAN+rVV10", "program": "dft", "known_error": "On insulators without a U in our tests, it told rightly whether a magnet has a net moment or is an antiferromagnet in 124 of 135, missed measured ordered moments by 0.4 μB on average, and gave an order to 9 of 22 that really have none. Its competing phases and elements may have used any of our builds. Put on one zero, their energies agreed within 0.13 meV per atom in nine of ten, but about one magnetic run in fifty ended in another state."}, "notes": ["The moments are spins alone, and a site's is that within a sphere whose radius is about 0.4 of its atom's shortest bond. That holds only a third to three quarters of a 4d or 5d ion's spin.", "A label such as Cl2 counts that element's sites, in the structure's order.", "Without a U, the gap in r²SCAN+rVV10 of a compound with moments on an open d shell can be several times too narrow."], "caution": "Some of these results are doubtful; see the notes after them.", "structure": {"cell": {"a": 7.74, "b": 13.142, "c": 5.919, "beta": 116.23}, "sites": [["K", "2a", 0, 0, 0], ["Tc", "2a", 0, 0.6587, 0], ["Br", "2b", 0, 0.293, 0.5], ["Cl", "4c", 0.1557, 0.7974, 0.3067], ["Cl", "4c", 0.1826, 0.5383, 0.2887], ["Cl", "4c", 0.2326, 0.6787, 0.8559]], "relaxed_in": "r²SCAN+rVV10", "starting_structure": "a calculated one from the Alexandria database"}, "values": {"magnetic_order": "antiferromagnetic", "kind_of_order_is_decided_in_this_method": true, "net_moment_μB_per_formula_unit": 0.0, "site_moments_μB": {"Tc": [1.92, -1.92], "Cl2": [0.08, -0.08], "Cl3": [0.09, -0.09]}, "list_of_orders": [{"order": "the ground state's order (spins opposed in all of the Tc–Tc pairs at 5.92 Å, all at 7.38 Å and none at 7.63 Å)", "energy_meV_per_magnetic_atom": -6.9}, {"order": "spins opposed in all of the Tc–Tc pairs at 5.92 Å, all at 7.38 Å and all at 7.63 Å", "energy_meV_per_magnetic_atom": -6.9}, {"order": "spins opposed in all of the Tc–Tc pairs at 5.92 Å, none at 7.38 Å and half at 7.63 Å", "energy_meV_per_magnetic_atom": -5.7}, {"order": "spins opposed in none of the Tc–Tc pairs at 5.92 Å, all at 7.38 Å and half at 7.63 Å", "energy_meV_per_magnetic_atom": -2.4}, {"order": "parallel spins", "energy_meV_per_magnetic_atom": 0}]}, "ground_state": {"method": "r²SCAN+rVV10", "program": "dft", "energy_above_hull_meV_per_atom": 72}, "notes_on_the_results": {"notes": ["By their coarse meshes of k-points, the list's energies can be several meV off.", "Started from a learned potential's guess instead, DFT relaxes the crystal into another form, with space group C2 and 31.49 Å³ per atom, which is 6 meV per atom lower, and which the energy above the hull doesn't count. That form is antiferromagnetic, with moments of up to 1.93 μB within atomic spheres.", "Spins are opposed in all of the Tc–Tc pairs at 5.92 Å and in all at 7.38 Å. The spins form alternating (001) layers, 5.3 Å apart.", "This is the lowest state found from 11 collinear starts. The list's distances and energies, per Tc, are from rougher runs with fewer k-points, on the structure relaxed from parallel spins. With the full k-points, and relaxed only where that promised a gain, this state lies 6.9 meV per Tc below parallel spins. Relaxing this order promised next to no gain, so its structure is the one to which the parallel start relaxed. The list leaves out further states, from −0.2 up."]}}